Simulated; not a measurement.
{"material": "amorphous SiO₂/largely crystalline HfO₂ with an oxide layer of 50% Ca and 50% Sr", "family": "dipole layers between amorphous silica and largely crystalline hafnia", "design": {"dopant": "Sr", "codopant": "Ca", "share": 50}, "added_cations_1e14_per_cm2": {"Ca": 3.63, "Sr": 3.63}, "method": "Learned potentials made this structure. NEP89 quenched the two films, and PET-MAD relaxed them, and then, with every mass set to 25 u, melted the middle of the stack at 5000 K, held it at 3200 K for 4.5 ps, cooled it to 1400 K in 9 ps and then to 100 K, and relaxed it. r²SCAN at 500 eV (PAW, Γ point, dipole correction) then relaxed it for up to 12 steps, towards 0.12 eV/Å. Atoms tagged 0 stayed where the potentials put them, and those tagged 2 moved as one body. The undoped stacks' and crystalline oxides' values were calculated beforehand in the DFT code, with the same PAW files. A threshold shift is the vacuum step of a blank, which is the same stack with a layer of HfO₂, less this stack's.", "check_against_measurements": "This method missed its check: for six elements, differences between mean shifts were 0.32 V off, where 0.25 was allowed and predicting no change gives 0.44. That supports a large change's direction, and not its size. The other quantities are unchecked. No measured shift was compared for Ca. Measured with Sr alone, in other stacks: the most negative of five caps of unknown dose (Kirsch et al., Applied Physics Letters, 2008), whose shifts were 0.25 to 0.6 V in size (Sivasubramani et al., VLSI Symposium 2007).", "limits": "There is no silicon channel, gate metal or fixed charge, and the layer was put at the interface by hand. The potentials have no explicit long-range electrostatics. PET-MAD's energies favour large dipoles more than r²SCAN's do, so it probably exaggerates differences between layers. The slab's free faces can set its gap. The melt's height is fixed by an assumed volume for each oxide, which the added thickness mostly repeats.", "note": "This is one small glass. Its step scatters from glass to glass by 0.6 to 1.2 V, depending on the layer, so only the mean of many is a prediction. A state's shares are as the DFT code divides it among the atoms, and another division would give other shares.", "zero_of_the_shifts": "The blank only adds HfO₂ to HfO₂, which should shift nothing, yet its vacuum step lies 0.26 ± 0.05 V from that of the stack with no layer, for an unknown cause. So the zero of these shifts is unsure by about that much, and those from the blank were mostly more negative than the measured ones.", "threshold_shift_of_all_cells_V": {"mean": -1.178, "standard_error": 0.075, "cells": 127, "mean_from_the_stack_with_no_layer": -0.917}, "r2SCAN": {"vacuum_step_hafnia_less_silica_eV": 0.86, "slab_gap_eV": 3.056, "highest_filled_state_shares": {"Si": 0.0, "O": 0.95, "Hf": 0.05, "Sr": 0.0, "Ca": 0.0}, "lowest_empty_state_shares": {"Si": 0.26, "O": 0.67, "Hf": 0.01, "Sr": 0.05, "Ca": 0.01}, "threshold_shift_V": -2.882, "largest_force_left_eV_per_angstrom": 0.334, "dopants": {"Ca": {"effective_coordination_number": 4.3, "oxygen_bond_angstrom": 2.294, "share_of_its_oxygens_on_Si": 0.59, "share_of_its_oxygens_on_Hf": 0.53}, "Sr": {"effective_coordination_number": 4.92, "oxygen_bond_angstrom": 2.559, "share_of_its_oxygens_on_Si": 0.72, "share_of_its_oxygens_on_Hf": 0.64}}, "Si_O_Si_bridges": 39, "oxygens_on_one_Si": 18, "O_O_bonds": 0}, "structure_from_the_learned_potentials": {"cell_angstrom": [10.5, 10.5, 29.0], "elements": "Si O Si O Si O Si Si O O O Si O Si O O O Si O O O O Si O Si O O O O Si O O O O O O Si Si Si Si Si O O O O O Si O O O O O O O O O Si O O O Si Si O O O Si O Si O O Si Si O O Hf Hf O O Hf O Hf O O O O Hf Hf O Hf O Hf O O Hf O O O O O Hf O Hf O O O O Hf O O O O Hf O O Hf O O Hf Hf O O Hf O Hf Hf O Hf O O O Hf O O O Hf O O O O O O Hf Hf O Sr O Ca Sr O O Sr O O Ca Ca O Sr Ca O O", "tags": "0101000011111101111111011001100100101110100001111000001000010100110100101212211221211221122211122111212111112212111122111222121212212212221212221111111111111111", "positions_angstrom": [[3.743, 9.258, 7.366], [1.272, 3.734, 12.317], [0.996, 9.025, 6.524], [3.926, 1.185, 10.871], [5.669, 6.847, 7.532], [3.729, 0.395, 7.579], [1.188, 6.043, 6.205], [9.689, 3.949, 5.973], [7.786, 0.32, 12.41], [1.566, 1.234, 12.454], [9.661, 2.174, 13.048], [8.716, 0.842, 9.327], [3.648, 7.364, 12.143], [1.569, 4.179, 10.794], [6.398, 7.084, 8.957], [6.284, 2.634, 16.886], [4.933, 3.594, 11.113], [6.383, 4.185, 11.675], [0.217, 4.532, 10.004], [8.551, 9.835, 9.768], [8.252, 8.205, 15.369], [1.067, 2.632, 14.758], [3.985, 4.706, 6.326], [4.652, 10.331, 15.075], [0.755, 2.448, 13.222], [5.349, 4.508, 5.4], [6.988, 3.467, 7.234], [9.016, 1.835, 10.579], [3.351, 9.842, 12.531], [10.188, 5.199, 8.639], [9.614, 4.097, 7.6], [10.132, 8.446, 13.389], [8.946, 6.193, 8.923], [3.477, 3.138, 6.564], [2.528, 5.478, 10.898], [4.702, 2.614, 8.646], [6.999, 1.175, 17.093], [0.07, 6.983, 13.917], [4.051, 2.645, 10.131], [4.295, 1.884, 7.262], [8.421, 1.747, 12.092], [2.595, 9.152, 6.216], [4.532, 5.652, 7.576], [8.241, 4.316, 5.268], [0.747, 9.041, 8.135], [2.499, 3.114, 10.007], [2.217, 6.907, 11.613], [7.875, 7.46, 11.093], [1.748, 10.273, 10.337], [8.18, 1.117, 6.23], [0.695, 7.567, 5.857], [9.844, 1.242, 8.239], [0.072, 10.287, 6.036], [0.232, 5.026, 5.387], [3.778, 3.441, 14.894], [2.716, 5.594, 5.801], [6.854, 4.629, 6.082], [5.634, 1.477, 6.449], [7.288, 1.22, 8.64], [7.216, 2.882, 12.228], [9.772, 1.103, 6.588], [3.499, 10.158, 16.264], [5.046, 8.304, 7.029], [3.22, 8.6, 8.759], [7.154, 4.985, 10.489], [7.625, 6.433, 9.872], [6.85, 6.189, 6.592], [1.768, 8.944, 9.401], [0.929, 5.877, 7.816], [10.278, 2.436, 5.789], [2.642, 0.396, 11.597], [7.044, 1.832, 7.144], [2.588, 8.985, 15.506], [3.098, 3.026, 21.72], [5.539, 8.248, 18.14], [1.849, 6.518, 23.306], [5.952, 4.773, 23.73], [9.384, 5.895, 13.901], [3.161, 6.477, 19.578], [0.703, 4.769, 23.732], [1.85, 3.02, 23.306], [4.38, 8.119, 19.961], [8.348, 3.02, 21.72], [3.861, 9.466, 17.685], [7.405, 8.502, 19.004], [9.761, 8.268, 22.202], [7.1, 3.021, 23.306], [7.59, 0.793, 15.579], [2.954, 3.077, 19.563], [0.705, 8.269, 23.726], [4.512, 8.272, 22.201], [5.627, 10.022, 21.916], [4.408, 4.722, 19.99], [2.43, 3.007, 16.291], [3.752, 1.332, 19.983], [0.705, 1.271, 23.729], [8.346, 6.524, 21.719], [5.632, 7.939, 16.176], [6.734, 3.429, 19.48], [8.464, 6.721, 19.524], [3.146, 4.774, 23.678], [2.43, 6.881, 16.465], [0.375, 6.517, 21.916], [5.974, 8.636, 13.467], [9.68, 8.232, 20.153], [3.883, 3.432, 17.778], [8.996, 10.002, 19.342], [9.765, 6.437, 18.071], [0.377, 3.021, 21.916], [3.096, 10.02, 21.718], [3.589, 6.7, 14.787], [9.762, 4.769, 22.203], [1.812, 4.93, 19.802], [6.25, 10.209, 17.288], [6.722, 9.367, 15.343], [10.375, 9.907, 18.068], [8.397, 1.274, 23.678], [1.848, 10.019, 23.303], [4.007, 8.481, 13.922], [9.674, 1.28, 20.151], [4.252, 6.354, 17.834], [9.762, 1.271, 22.202], [5.954, 1.271, 23.731], [7.098, 6.522, 23.305], [5.602, 4.398, 18.289], [3.147, 8.271, 23.676], [0.401, 4.751, 18.371], [3.146, 1.273, 23.671], [1.934, 7.436, 18.354], [8.394, 4.772, 23.674], [4.512, 4.772, 22.203], [9.477, 4.777, 20.077], [8.397, 8.271, 23.678], [8.346, 10.022, 21.72], [8.597, 2.909, 19.475], [5.626, 3.021, 21.917], [3.097, 6.521, 21.719], [5.955, 8.274, 23.729], [1.286, 6.529, 12.87], [0.373, 10.02, 21.916], [6.908, 6.011, 18.258], [4.514, 1.271, 22.2], [7.1, 10.021, 23.307], [5.626, 6.523, 21.915], [6.291, 9.49, 11.061], [1.406, 2.842, 18.287], [9.719, 8.992, 11.378], [5.748, 2.228, 14.503], [0.657, 7.147, 15.431], [6.031, 5.075, 12.958], [8.548, 5.824, 16.22], [1.35, 7.807, 10.515], [1.685, 5.0, 16.711], [7.516, 6.915, 13.284], [3.698, 5.026, 13.379], [9.295, 3.703, 17.751], [10.372, 9.594, 15.743], [2.494, 10.007, 19.437], [8.0, 1.175, 18.356], [2.668, 0.995, 16.494]]}, "structure_after_r2SCAN": {"cell_angstrom": [10.5, 10.5, 29.0], "elements": "Si O Si O Si O Si Si O O O Si O Si O O O Si O O O O Si O Si O O O O Si O O O O O O Si Si Si Si Si O O O O O Si O O O O O O O O O Si O O O Si Si O O O Si O Si O O Si Si O O Hf Hf O O Hf O Hf O O O O Hf Hf O Hf O Hf O O Hf O O O O O Hf O Hf O O O O Hf O O O O Hf O O Hf O O Hf Hf O O Hf O Hf Hf O Hf O O O Hf O O O Hf O O O O O O Hf Hf O Sr O Ca Sr O O Sr O O Ca Ca O Sr Ca O O", "tags": "0101000011111101111111011001100100101110100001111000001000010100110100101212211221211221122211122111212111112212111122111222121212212212221212221111111111111111", "positions_angstrom": [[3.743, 9.258, 7.366], [1.337, 3.808, 12.302], [0.996, 9.025, 6.524], [3.97, 1.174, 10.82], [5.669, 6.847, 7.532], [3.729, 0.395, 7.579], [1.188, 6.043, 6.205], [9.689, 3.949, 5.973], [7.9, 0.28, 12.503], [1.686, 1.287, 12.418], [9.757, 2.223, 12.97], [8.723, 0.783, 9.317], [3.96, 7.382, 11.881], [1.616, 4.229, 10.766], [6.398, 7.084, 8.957], [6.549, 2.812, 16.623], [4.95, 3.589, 11.088], [6.426, 4.136, 11.602], [0.24, 4.541, 9.996], [8.556, 9.779, 9.761], [8.568, 8.574, 14.759], [1.107, 2.555, 14.717], [3.985, 4.706, 6.326], [4.901, 10.581, 14.744], [0.853, 2.484, 13.159], [5.349, 4.508, 5.4], [6.988, 3.467, 7.234], [9.037, 1.752, 10.572], [3.429, 9.79, 12.403], [10.188, 5.199, 8.639], [9.614, 4.097, 7.6], [10.957, 8.886, 13.132], [8.946, 6.193, 8.923], [3.477, 3.138, 6.564], [2.618, 5.494, 10.791], [4.702, 2.614, 8.646], [7.334, 1.364, 16.762], [0.439, 7.374, 13.664], [4.049, 2.642, 10.127], [4.295, 1.884, 7.262], [8.493, 1.724, 12.097], [2.595, 9.152, 6.216], [4.532, 5.652, 7.576], [8.241, 4.316, 5.268], [0.747, 9.041, 8.135], [2.502, 3.111, 9.994], [2.461, 6.982, 11.478], [7.755, 7.406, 11.098], [1.789, 10.335, 10.263], [8.18, 1.117, 6.23], [0.695, 7.567, 5.857], [9.844, 1.242, 8.239], [0.072, 10.287, 6.036], [0.232, 5.026, 5.387], [3.788, 3.485, 14.587], [2.716, 5.594, 5.801], [6.854, 4.629, 6.082], [5.634, 1.477, 6.449], [7.288, 1.22, 8.64], [7.257, 2.825, 12.136], [9.772, 1.103, 6.588], [3.824, 10.327, 15.976], [5.046, 8.304, 7.029], [3.22, 8.6, 8.759], [7.157, 4.916, 10.386], [7.62, 6.402, 9.866], [6.85, 6.189, 6.592], [1.758, 8.971, 9.406], [0.929, 5.877, 7.816], [10.278, 2.436, 5.789], [2.684, 0.374, 11.549], [7.044, 1.832, 7.144], [2.91, 9.106, 15.3], [3.521, 3.197, 21.376], [5.959, 8.319, 17.63], [2.272, 6.689, 22.963], [6.375, 4.944, 23.387], [9.598, 6.516, 13.378], [3.584, 6.655, 19.262], [1.125, 4.94, 23.389], [2.272, 3.192, 22.963], [4.825, 8.282, 19.564], [8.77, 3.191, 21.377], [4.352, 9.644, 17.333], [7.699, 8.648, 18.69], [10.184, 8.44, 21.859], [7.522, 3.192, 22.963], [7.937, 1.164, 15.223], [3.372, 3.258, 19.266], [1.128, 8.44, 23.383], [4.934, 8.444, 21.858], [6.049, 10.193, 21.573], [4.809, 4.915, 19.618], [2.6, 3.114, 16.119], [4.253, 1.538, 19.639], [1.127, 1.442, 23.386], [8.769, 6.695, 21.376], [5.931, 8.194, 15.537], [7.15, 3.86, 19.128], [8.801, 6.919, 19.211], [3.568, 4.945, 23.335], [2.625, 7.046, 16.23], [0.798, 6.688, 21.573], [6.169, 8.793, 13.048], [9.999, 8.414, 19.794], [4.183, 3.631, 17.415], [9.235, 10.18, 19.009], [10.152, 6.6, 17.82], [0.8, 3.192, 21.573], [3.519, 10.191, 21.375], [3.82, 6.766, 14.597], [10.185, 4.94, 21.86], [2.23, 5.113, 19.491], [6.728, 10.315, 16.802], [7.094, 9.761, 14.766], [10.369, 10.051, 17.535], [8.819, 1.445, 23.334], [2.271, 10.19, 22.96], [4.318, 8.523, 13.789], [10.028, 1.432, 19.785], [4.591, 6.53, 17.436], [10.185, 1.442, 21.859], [6.377, 1.442, 23.388], [7.521, 6.693, 22.962], [5.952, 4.621, 17.871], [3.569, 8.442, 23.333], [0.73, 4.894, 18.167], [3.569, 1.444, 23.328], [2.321, 7.666, 18.103], [8.816, 4.943, 23.331], [4.934, 4.943, 21.86], [9.852, 4.941, 19.766], [8.82, 8.442, 23.335], [8.769, 10.194, 21.378], [8.924, 3.075, 19.164], [6.048, 3.192, 21.574], [3.52, 6.692, 21.376], [6.378, 8.445, 23.386], [1.665, 6.614, 12.833], [0.796, 10.191, 21.573], [7.231, 6.309, 17.708], [4.937, 1.442, 21.857], [7.523, 10.192, 22.964], [6.048, 6.694, 21.572], [6.12, 9.417, 10.791], [1.749, 2.975, 18.084], [9.345, 9.008, 11.694], [5.823, 2.461, 14.335], [0.816, 7.346, 15.247], [6.122, 4.99, 12.92], [9.122, 6.161, 15.874], [1.446, 7.796, 10.469], [1.895, 5.143, 16.415], [7.377, 6.902, 13.306], [3.729, 5.11, 13.197], [9.678, 3.822, 17.45], [10.872, 10.243, 15.32], [3.148, 10.134, 19.162], [8.151, 1.381, 18.147], [2.888, 1.078, 16.29]]}, "run_times": ["melt and quench of 2 cells with the learned potential PET-MAD, 64 runs (160 atoms): 1,929 to 5,325 s each on 4 vCPUs (AMD EPYC, Intel Xeon).", "r²SCAN relaxation, 127 runs (160 atoms): 106 to 887 s each on 16 vCPUs (AMD EPYC, Intel Xeon).", "HSE06 single point, 4 runs (160 atoms): 398 to 723 s each on 16 vCPUs (AMD EPYC, Intel Xeon)."]}